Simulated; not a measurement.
{"formula": "VCr2Si", "space_group": "Ama2", "property": "Bader charges", "method": {"name": "r²SCAN, with Bader's analysis of the density", "program": "our DFT code", "known_error": "In our tests on over 100 crystals, our DFT code's and VASP's mean charges of an element differed by 0.01 e in the median, and by about 0.3 e at most, in perchlorates, where our DFT code's match a calculation with all the electrons."}, "notes": ["Sites are numbered by element in the order of the structure's list, and are given only where an element's atoms differ by 0.05 e or more.", "A Bader charge is not an oxidation state: in a salt it's usually smaller, and in an alloy it also counts how the atoms share the space.", "Our own script averages the atoms' charges, and gives any maximum of the density on a bond between two like atoms of a non-metal or metalloid to those atoms.", "Electrons between the atoms, as in an electride, count as an atom's unless the density has a maximum there.", "The remaining notes are on the crystal's structure and ground state.", "r²SCAN puts the magnetic metals Cr, Fe and Co too low in energy beside many of their compounds, so one that has been made can seem unstable, most of all where that element is among its competing phases."], "caution": "The crystal's structure or ground state is in some doubt; see the notes after the results.", "structure": {"cell": {"a": 4.556, "b": 6.429, "c": 6.424}, "sites": [["V", "4b", 0.25, 0.1255, 0], ["Cr", "4a", 0, 0, 0.3731], ["Cr", "4b", 0.25, 0.3748, 0.2494], ["Si", "4b", 0.25, 0.2476, 0.6237]], "relaxed_in": "r²SCAN", "starting_structure": "a calculated one from the Open Quantum Materials Database"}, "values": {"mean_charges_e": {"V": 0.74, "Cr": 0.18, "Si": -1.11}, "charges_of_unlike_sites_e": {"Cr1": 0.22, "Cr2": 0.14}, "mean_basin_volumes_Å3": {"V": 9.8, "Cr": 11.1, "Si": 15.1}}, "ground_state": {"method": "r²SCAN", "program": "our DFT code", "energy_above_hull_meV_per_atom": 23, "magnetic_order": "antiferromagnetic"}, "notes_on_the_results": {"notes": ["The remaining notes are on the crystal's structure and ground state.", "The crystal lies 23 meV per atom above another structure of this formula, one built by analogy with a form of Mn₂VSi, in space group Fm-3m.", "DFT often gives a metal weak moments that the real one lacks, so this one's may not be real."]}, "run_times": {"this_property": ["Our DFT code, r²SCAN single point with Bader charges (16 atoms, 448 k-points, spin-polarised): 96 s on 16 vCPUs (AMD EPYC)."]}}